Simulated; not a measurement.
{"property": "XPS core-level shifts at a defect", "host": "rock-salt MgO", "formula": "MgO", "space_group": "Fm-3m", "defect": "Zn on a site of Mg", "symbol": "Zn_Mg(0)", "charge": 0, "series": ["Core-level shifts of the host's atoms around a guest on a site of Mg in rock-salt MgO"], "method": "Every value is calculated by DFT, and not measured, in the plane-wave PAW program VASP 6.6.1. The cell has 160 sites, on a lattice from r²SCAN in our DFT code, with one mean-value k-point, a cutoff of 410 eV, a finer grid for the density than usual and the PAW files Mg_GW, O and Zn. The start is the lowest state of this charge in an earlier search of many sites, shapes and spins, in r²SCAN and HSE06. Its relaxation is in the meta-GGA r²SCAN, as a closed shell. That state's bonds, charges and core levels are used to choose at most three atoms, within 5.5 Å of the defect. On that structure, r²SCAN, the screened hybrid HSE06 and the GGA PBEsol give each one's binding energy as the difference of two total energies (ΔSCF), without and with a whole core hole. Its electron leaves the cell, the valence electrons relax, and the atoms and the other core electrons are held. The hole has no spin, and there is no spin–orbit coupling. Such an energy holds a constant of the PAW file, so only its shift is given, from a reference in the same supercell. Our own code aligns each cell with the perfect one by its far atoms' core levels, and takes out the potential of a charged defect's images, as Kumagai and Oba's point charges (Phys. Rev. B 89, 195205) in the crystal's calculated static permittivity. Bader charges are from critic2, with the smooth valence density summed in the whole density's basins, so they can differ from all-electron ones. The warm-ups start from neutral atoms' density, which in a charged cell draws a harmless warning from VASP's mixer (BRMIX).", "definitions": "A positive shift is to a higher binding energy. It's that between two peaks of one sample, with one Fermi level, in the limit of few defects. A defect that moves the Fermi level also moves all the peaks together, which isn't counted. A charged defect's own potential is counted, with no screening by free carriers or by a nearby defect of the other sign. The initial-state part is from the Kohn–Sham core level in the ground state, and the screening part is the rest, which is negative where the electrons screen the hole better than at the reference. The final state is the one that an SCF with a closed shell reached, and there are no satellites, widths or intensities. Few atoms lie beside a dilute defect, so a shift doesn't show that its peak could be seen. A small v is a vacancy.", "lab_check": "This method missed its lab check, whose mark was a mean miss of 25%. On 36 shifts of a host's atom with one or two known bonds changed, r²SCAN's mean miss was 0.63 eV, or 56% of the measured shifts' mean size (59% in HSE06 and 52% in PBEsol). Of the 34 that were measured at 0.3 eV or more, it gave 33 the right sign and 1 almost no shift, but it gave the smaller shift of Si–H in silicon the wrong sign. All are lines of O, C, Si, Ge or As, so no metal's line was checked, and none was measured at a lone defect in a bulk crystal. They are of the same bond at a surface, at an interface or in a film, where its strain, screening and charge differ. Our shift was too large in 13 of the 14 where our defect was charged (mostly O–H), and too small in 15 of the 22 where it was neutral. On 6 shifts between two forms of a guest, mostly in heavily doped or implanted samples, r²SCAN's mean miss was 2.55 eV (89%), with every sign right. Most of that miss is from two shifts in SiO₂ between forms of opposite charge, which it made about 2.5 times too large.", "known_error": "In our tests in r²SCAN, a cell about twice as large moved 35 shifts at 16 charged defects by a mean 0.02 eV (1.5% of their mean size) and at most 0.08, and 12 shifts at 6 neutral ones by a mean 0.04 eV (6%) and at most 0.15, at a deep defect in silicon. A cutoff of 600 eV with harder PAW files for the light elements moved 20 shifts by a mean 0.01 eV (0.7%). Like atoms' core levels in the perfect cells differ by up to 0.04 eV, and mostly by under 0.01, so a shift of under 0.1 eV means little. Searching 47 defects again, with three times the random moves, found a state that was over 0.1 eV lower at 5 of their 154 stable charges (3%), all in oxides.", "notes": ["Zn's own line isn't given, as this defect is the reference for Zn's other forms in this crystal.", "In our test on one pair of gas molecules, the frozen core of this PAW file for Mg made the Mg 2p shift 13% larger than all-electron ΔSCF's in PySCF."], "lines": [{"line": "O 1s", "atom": "O3", "which": "the O whose bonds the defect changes most, or one of several such, which is on or near a site of its own, 2.1 Å from the nearest part of the defect", "neighbours_in_r²SCAN": "5 Mg at 2.08 to 2.10 Å and 1 Zn at 2.13 Å", "Bader_charge_in_r²SCAN_e": -1.61, "against": "the line of O in the perfect crystal", "shift_eV": {"r²SCAN": -0.04, "HSE06": -0.02, "PBEsol": -0.03}, "agreement_between_methods": "The three methods agree that it's within 0.1 eV of zero. They span 0.02 eV.", "parts_in_r²SCAN_eV": {"initial_state": 0.15, "screening": -0.19}, "alignment_and_images_included_in_r²SCAN_eV": -0.01, "reference_sites_in_r²SCAN": [{"neighbours": "6 Mg at 2.10 Å", "Bader_charge_e": -1.67}]}, {"line": "Mg 2p", "atom": "Mg10", "which": "of the Mg at and around the defect, the one with the largest initial-state shift, which is on or near a site of its own, 3.0 Å from the nearest part of the defect", "neighbours_in_r²SCAN": "6 O at 2.10 Å", "Bader_charge_in_r²SCAN_e": 1.67, "against": "the line of Mg in the perfect crystal", "shift_eV": {"r²SCAN": 0.02, "HSE06": 0.02, "PBEsol": 0.01}, "agreement_between_methods": "The three methods agree that it's within 0.1 eV of zero. They span 0.01 eV.", "parts_in_r²SCAN_eV": {"initial_state": 0.02, "screening": 0.0}, "alignment_and_images_included_in_r²SCAN_eV": -0.01, "reference_sites_in_r²SCAN": [{"neighbours": "6 O at 2.10 Å", "Bader_charge_e": 1.67}]}], "structure_in_r²SCAN": {"shape": "One Zn lies on a 6-fold site of Mg, with 6 O at 2.13 Å.", "largest_force_eV_per_Å": 0.01, "nearest_and_most_shifted_atoms": {"columns": "atom, x, y and z (Å from the defect's middle), Bader charge (e), and initial-state shift (eV; Mg 2p and O 1s) from its own site in the perfect crystal, or for one of the defect's own atoms from its reference", "rows": ["Zn1 0.000 0.000 0.000 +1.29 –", "O2 -0.001 0.002 -2.130 -1.61 +0.15", "O3 -0.001 -2.130 0.002 -1.61 +0.15", "O4 2.132 0.002 0.002 -1.61 +0.15", "O5 -2.133 0.002 0.003 -1.61 +0.15", "O6 -0.001 2.133 0.002 -1.61 +0.15", "O7 0.000 0.002 2.134 -1.61 +0.15", "Mg8 -0.001 -2.100 -2.099 +1.67 +0.02", "Mg9 2.102 0.002 -2.099 +1.67 +0.02", "Mg10 2.101 -2.100 0.002 +1.67 +0.02", "Mg11 -0.001 2.103 -2.098 +1.67 +0.02", "Mg12 -2.102 -2.099 0.003 +1.67 +0.02", "Mg13 -2.102 0.002 -2.100 +1.67 +0.02", "Mg14 2.100 0.001 2.104 +1.67 +0.02", "Mg15 0.000 2.102 2.102 +1.67 +0.02", "Mg16 -0.001 -2.100 2.104 +1.67 +0.02"]}, "primitive_cell_Å": ["2.1019 -2.1019 0.0000", "-2.1019 0.0000 -2.1019", "2.1019 2.1019 0.0000"], "supercell_matrix": [[1, 4, 5], [-1, -2, 3], [3, -2, -1]], "nearest_image_Å": 12.6}, "run_times": ["r²SCAN relaxation in VASP, with core levels and a triplet's single point (160 atoms): 455 s on 16 vCPUs (Intel Xeon).", "r²SCAN relaxation of the perfect cell in VASP, with core levels (160 atoms): 172 s on 16 vCPUs (AMD EPYC).", "r²SCAN single point in VASP, and its Bader charges in critic2, 2 runs (160 atoms): 252 to 356 s each on 16 vCPUs (AMD EPYC, Intel Xeon).", "r²SCAN single points without a core hole and with each, in VASP, from a semilocal warm-up, 3 runs (160 atoms): 284 to 625 s each on 16 vCPUs (AMD EPYC).", "HSE06 single point without a core hole, in VASP, from a semilocal warm-up, 2 runs (160 atoms): 455 to 738 s each on 16 vCPUs (AMD EPYC).", "HSE06 single point with a core hole, in VASP, from a semilocal warm-up, 4 runs (160 atoms): 479 to 887 s each on 16 vCPUs (AMD EPYC).", "PBEsol single points without a core hole and with each, in VASP, from a semilocal warm-up, 3 runs (160 atoms): 120 to 214 s each on 16 vCPUs (AMD EPYC, Intel Xeon).", "PBEsol single point without a core hole, in VASP, from a semilocal warm-up (160 atoms): 72 s on 16 vCPUs (AMD EPYC)."]}